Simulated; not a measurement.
{"formula": "Mg3MnCo2", "space_group": "Fd-3m", "property": "altermagnetism and spin splitting", "method": {"name": "r²SCAN", "program": "The DFT code and BoltzTraP2 26.3.1", "known_error": "Its classing of a given order agreed with a second analysis for all 137 antiferromagnets in our tests, and r²SCAN overstated the largest splitting by 40% in the one metal that we set against photoemission (Yang et al., arXiv:2405.12575)."}, "notes": ["The remaining notes are on the crystal's structure and ground state.", "r²SCAN puts the magnetic metals Cr, Fe and Co too low in energy beside many of their compounds, so one that has been made can seem unstable, most of all where that element is among its competing phases.", "A non-collinear magnetic order, of which none was calculated, may be lower.", "r²SCAN can give a metal moments that are too large, or that the real one lacks, and can choose the wrong order."], "caution": "The crystal's structure or ground state is in some doubt; see the notes after the results.", "values": {"is_altermagnet": true, "largest_spin_moment_within_a_sphere_μB": 3.22, "wave_type": "d", "mean_splitting_in_the_top_1_eV_of_filled_states_eV": 0.041, "mean_splitting_in_the_bottom_1_eV_of_empty_states_eV": 0.075, "largest_splitting_in_those_filled_states_eV": 0.24, "largest_spin_polarisation_of_a_current_percent": 43, "is_clearly_below_other_sorts_of_order": false, "best_other_order_less_best_altermagnet_meV_per_magnetic_atom": 3.9}, "structure": {"origin_choice": 2, "cell": {"a": 11.522}, "sites": [["Mg", "48f", 0.4266, 0.125, 0.125], ["Mn", "16c", 0, 0, 0], ["Co", "32e", 0.2016, 0.2016, 0.2016]], "relaxed_in": "r²SCAN", "starting_structure": "a guess, made by putting other elements into another crystal's structure, and relaxing or resizing it with learned potentials"}, "ground_state": {"method": "r²SCAN", "program": "dft", "energy_above_hull_meV_per_atom": 102, "magnetic_order": "antiferromagnetic", "kind_of_order_is_decided_in_this_method": false}, "notes_on_the_results": {"notes": ["In the calculated order, spins are opposed in half of the Co–Mn pairs at 2.45 Å and in none of the Co–Co pairs at 2.49 Å. The real crystal's pattern can be another.", "It is an altermagnet, of d-wave type. No translation or inversion takes one spin's atoms to the other's, but a fourfold screw rotation does. So the two spins' bands are split, with a sign that changes across two surfaces through Γ. Of the orders that were searched, the best that isn't an altermagnet lies within 4 meV per Mn or Co atom of it, which is too close to rank. An order that alternates from cell to cell is no altermagnet. For each of the 3 distinct ways to double the cell, the one that is most like this order was also run, with no atom moved from this order's own relaxed structure. The lowest of those, which alternates across the (111) planes, lies 12 meV per Mn or Co atom higher. The energy that is given for the best other order counts the lowest of the doubled cells too.", "The splittings leave out spin–orbit coupling, and are between each band and the same band of the other spin at its k-point. A mean splitting is over a mesh of 251 k-points that is skewed to keep off the planes where symmetry allows no splitting. The largest splitting found in the top 1 eV of the filled states is 0.24 eV, between −0.84 and −0.60 eV from the Fermi level, at a point near k = (0.63, 0.63, 0.13). Bands are paired in order of energy, which understates a splitting where they cross. By BoltzTraP2, at 300 K and with one relaxation time for both spins, a current is polarised by up to 43%, one way along [1 0 1] and the other way along [1 0 −1]. Here k is in the reciprocal axes of the conventional cell.", "The remaining notes are on the crystal's structure and ground state.", "The magnetic order is undecided, since the lowest states are too close to rank with confidence.", "In its magnetic order, a distortion shifts atoms by up to 0.09 Å, which is averaged out in the structure that is given."]}, "run_times": {"this_property": ["r²SCAN single point with band energies (24 atoms, 6×6×6 k-mesh, bands at 125 k-points, spin-polarised): 2.4 min on 16 vCPUs (Intel Xeon).", "BoltzTraP2, band interpolation and Boltzmann transport for one spin (24 atoms, 13 bands, 95 irreducible k-points): 2 s on 16 vCPUs (AMD EPYC).", "r²SCAN single point, 4 runs (spin-polarised): from 45 s (24 atoms, 128 k-points) to 3.4 min (48 atoms, 64 k-points) on 16 vCPUs, summing to 6.2 min.", "Together these used 2.3 vCPU-hours."]}}